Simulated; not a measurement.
{"formula": "BaCaTi2O6", "space_group": "Amm2", "property": "lattice thermal conductivity", "of": {"temperature_K": 300}, "method": {"name": "the phonons' Boltzmann equation with three-phonon, four-phonon and isotope scattering, and wave-like tunnelling between branches, on forces from r²SCAN", "program": "The DFT code, phono3py 4.13 and FourPhonon 1.3, with our own scripts for the force constants", "known_error": "In our test of r²SCAN near 300 K on 44 crystals that are bonded in three dimensions, it lay typically 13% above single crystals' measured values and 50% above polycrystals', and one in ten was off by a factor of 2."}, "notes": ["Ba and Ca are ordered here on sites with like surroundings, over which a real sample may mix them at random. The conductivity is the ordered model's. Scattering by disorder is left out, so the disordered alloy's may be several times lower, above all where it mixes unlike masses.", "The conductivity is a mean over directions, for the perfect lattice as it is at 0 K, whether or not that survives to this temperature.", "The force constants were fitted to the forces in 142 randomly displaced supercells, with Born charges found by perturbation theory with r²SCAN.", "The strongest bonds set the cubic forces' share, which says little of a loosely held atom.", "The carriers' medians are weighted by the heat that each mode carries, and that of the free path needn't be the product of the other two. These medians follow whichever modes still carry the heat, so more scattering can raise them.", "Branches are counted from the lowest at each wavevector.", "The phonons' mesh has 910 wavevectors, and a listed mode's share of the heat is that of all its equivalent wavevectors together. The modes nearest Γ also stand for the longer waves that the mesh misses, so their shares, and those of the lowest frequencies, depend on the mesh.", "Tunnelling between branches is in the conductivity, and is left out of the shares of the heat and of the medians.", "Wavevectors q are in the reciprocal axes of the conventional cell.", "The remaining notes are on the crystal's structure and ground state.", "The gap in r²SCAN is typically 20 to 30% too narrow, by our tests."], "values": {"conductivity_W_per_m_K": 5.2, "conductivity_by_axis_W_per_m_K": {"a": 6.4, "b": 5.0, "c": 4.2}, "isotopically_pure_conductivity_W_per_m_K": 5.2, "conductivity_in_100_nm_grains_W_per_m_K": 4.1, "conductivity_by_axis_within_one_100_nm_grain_W_per_m_K": {"a": 5.2, "b": 4.0, "c": 3.2}, "frequency_below_which_heat_is_carried_in_100_nm_grains_cm-1": {"50%": 95, "90%": 379}, "percent_of_heat_by_the_lowest_three_branches_in_100_nm_grains": 57, "lattice_thermal_diffusivity_mm2_per_s": 2.0, "isochoric_heat_capacity_MJ_per_m3_K": 2.56, "heat_carriers": {"median_free_path_nm": 16, "median_speed_km_per_s": 3.4, "median_lifetime_ps": 5.2, "percent_of_heat_capacity_that_carries_half_the_heat": 1.3}, "frequency_below_which_heat_is_carried_cm-1": {"50%": 77, "90%": 362}, "percent_of_heat_by_frequency_cm-1": {"0 to 50": 29, "50 to 100": 33, "100 to 150": 8, "150 to 200": 5, "200 to 250": 5, "250 to 300": 3, "300 to 350": 6, "350 to 400": 5, "400 to 450": 3, "over 450": 3}, "percent_of_heat_by_branch": {"1": 26, "2": 20, "3": 20, "4": 2, "5": 1, "6": 1, "7 to 30": 29}, "modes_that_carry_the_most_heat": [{"branch": 3, "at": "q = (0, 0, 1/5)", "equivalent_wavevectors": 2, "frequency_cm-1": 40, "speed_km_per_s": 5.1, "lifetime_ps": 33, "percent_of_heat": 2.9}, {"branch": 3, "at": "q = (1/13, 0, 0)", "equivalent_wavevectors": 2, "frequency_cm-1": 49, "speed_km_per_s": 6.9, "lifetime_ps": 16, "percent_of_heat": 2.2}, {"branch": 3, "at": "q = (1/13, 1/7, 1/5)", "equivalent_wavevectors": 8, "frequency_cm-1": 81, "speed_km_per_s": 5.8, "lifetime_ps": 7.3, "percent_of_heat": 2.2}, {"branch": 3, "at": "q = (1/13, 1/7, 0)", "equivalent_wavevectors": 4, "frequency_cm-1": 67, "speed_km_per_s": 6.5, "lifetime_ps": 11, "percent_of_heat": 2.1}, {"branch": 3, "at": "q = (1/13, 0, 1/5)", "equivalent_wavevectors": 4, "frequency_cm-1": 69, "speed_km_per_s": 6.4, "lifetime_ps": 9.6, "percent_of_heat": 2.0}, {"branch": 3, "at": "q = (0, 1/7, 0)", "equivalent_wavevectors": 2, "frequency_cm-1": 44, "speed_km_per_s": 6.5, "lifetime_ps": 18, "percent_of_heat": 1.9}, {"branch": 1, "at": "q = (1/13, 1/7, 1/5)", "equivalent_wavevectors": 8, "frequency_cm-1": 29, "speed_km_per_s": 4.0, "lifetime_ps": 12, "percent_of_heat": 1.7}, {"branch": 3, "at": "q = (0, 1/7, 1/5)", "equivalent_wavevectors": 4, "frequency_cm-1": 63, "speed_km_per_s": 6.0, "lifetime_ps": 9.1, "percent_of_heat": 1.7}], "heat_capacity_weighted_anharmonic_linewidth_percent_of_frequency": 2.8, "cubic_forces_at_classical_thermal_displacements_percent_of_harmonic": 15, "four_phonon_percent_of_heat_carrying_phonons_scattering": 8, "tunnelling_percent_of_conductivity": 11}, "structure": {"cell": {"a": 3.828, "b": 7.652, "c": 8.689}, "sites": [["Ba", "2a", 0, 0, 0], ["Ca", "2a", 0, 0, 0.4378], ["Ti", "4e", 0.5, 0.2386, 0.7302], ["O", "2b", 0.5, 0, 0.2481], ["O", "2b", 0.5, 0, 0.7929], ["O", "4d", 0, 0.2444, 0.271], ["O", "4e", 0.5, 0.213, 0.5264]], "relaxed_in": "r²SCAN", "starting_structure": "a calculated one, made by putting other elements into a structure from the Materials Project or the Crystallography Open Database and relaxing it with the learned potential PET-OMat"}, "ground_state": {"method": "r²SCAN", "program": "dft", "energy_above_hull_meV_per_atom": 31, "magnetic_order": "none"}, "notes_on_the_results": {"notes": ["The conductivity would be 8% higher without four-phonon scattering, and 1% lower in the relaxation-time approximation.", "Our own correction for the longest sound waves, which phono3py's mesh samples poorly, gives 11% of the conductivity.", "The grains' walls are taken to scatter every phonon. The conductivity in grains includes 0.60 W/(m K) of tunnelling, which was calculated again with the walls' scattering added to the modes' widths. The values by axis within one grain include tunnelling.", "Tunnelling isn't calculated again for the mean values without four-phonon scattering and with one isotope of each element, but is held at 0.59 W/(m K).", "By the fitted force constants, the lowest optical mode at Γ is 93 cm⁻¹, with 34% of its kinetic energy on Ba, 34% on Ti, 20% on O and 12% on Ca; and the lowest mode of the waves that double the cell, at q = (0, 1/2, 1/2), is 63 cm⁻¹, with 67% of its kinetic energy on Ba, 16% on Ti and 16% on O. A mode can be low because its atoms are heavy, so these shares needn't show which atom is held most loosely.", "A separate calculation of its harmonic spectrum, by frozen waves, found no imaginary mode at its own wavevectors."]}, "run_times": {"this_property": ["Drawing of randomly displaced supercells: 2 s on 4 vCPUs (AMD EPYC).", "r²SCAN single point, 136 runs: from 9 s (30 atoms, 2×2×2 k-mesh) to 27 s (50 atoms, 2×2×2 k-mesh) on 4 vCPUs (AMD EPYC), summing to 42 min.", "r²SCAN single point, 10 runs (50 atoms): from 9 s to 12 s (both of those: 9 k-points) on 16 vCPUs (AMD EPYC), summing to 1.7 min.", "r²SCAN DFPT permittivity and Born charges with their ground state (10 atoms, 72 k-points, further k-points of its own for the field's response): 9 s on 16 vCPUs (AMD EPYC).", "phono3py and FourPhonon, phonon Boltzmann transport with three-phonon scattering and randomly sampled four-phonon processes, after a fit of force constants to given forces (10 atoms, 910 three-phonon q-points): 3.4 min on 16 vCPUs (Intel Xeon).", "Together these used 4.2 vCPU-hours."]}}